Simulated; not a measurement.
{"formula": "Ba2MnPt3Sb4", "space_group": "P-4m2", "property": "relaxed structure and formation energy", "method": {"name": "r²SCAN+rVV10", "program": "our DFT code"}, "notes": ["A learned potential took the relaxation's first steps, and DFT finished it. No distortion of lower symmetry was looked for, except any that an order of spins or orbitals brings, so the crystal may be unstable against one.", "The values with spin–orbit coupling rest on a further run, with no atom moved and the spins started along c. All the others leave it out. In our tests on six compounds, our DFT code and VASP differed by 0.01 eV per atom on average in the coupling's effect on the formation energy.", "The hull is built from a list of measured and predicted phases of these elements, in the same method. Most of those were relaxed by a learned potential and then loosely by DFT, which in a few left the potential's cell as it was.", "In our tests the cohesive energies of 22 transition metals missed by 0.4 eV per atom on average, and a compound carries its elements' errors in proportion.", "The states at the Fermi level are averaged over about 0.1 eV.", "A label such as Pt1 counts that element's sites, in the structure's order.", "Our list of phases has no other structure of this formula, so none was compared.", "r²SCAN+rVV10 can give a metal moments that are too large, or that the real one lacks, and can choose the wrong order."], "caution": "Some of these results are doubtful; see the notes after them.", "values": {"formation_energy_eV_per_atom": -0.862, "energy_above_hull_meV_per_atom": 45, "cohesive_energy_eV_per_atom": 4.61, "band_gap_eV": 0.0, "states_at_fermi_level_per_eV_per_atom": 0.37, "unenhanced_sommerfeld_coefficient_mJ_per_K2_per_mol_of_atoms": 0.87, "density_g_per_cm3": 9.58, "volume_Å3_per_atom": 24.29, "magnetic_order": "ferromagnetic", "kind_of_order_is_decided_in_this_method": false, "net_moment_μB_per_formula_unit": 4.13, "formation_energy_with_spin_orbit_eV_per_atom": -0.842, "band_gap_with_spin_orbit_eV": 0.0, "states_at_fermi_level_with_spin_orbit_per_eV_per_atom": 0.37, "dimensions_of_bonding": 3, "is_polar": false, "nearest_neighbours_Å": {"Pt–Sb": 2.69, "Mn–Sb": 2.76, "Ba–Sb": 3.58}, "neighbours": {"Ba": "8 Sb (4 at 3.58 and 4 at 3.60 Å), 2 Mn at 3.61 Å and 6 Pt (2 at 3.61 and 4 at 3.63 Å) [1 more Sb at 4.17 Å]", "Mn": "4 Sb at 2.76 Å, 4 Pt at 3.34 Å and 4 Ba at 3.61 Å", "Pt1": "4 Sb at 2.76 Å, 4 Mn at 3.34 Å and 4 Ba at 3.61 Å", "Pt2": "5 Sb (4 at 2.69 and 1 at 2.73 Å) and 4 Ba at 3.63 Å", "Sb1 and Sb2": "4 Pt at 2.69 Å, 4 Sb at 3.34 Å and 4 Ba at 3.60 Å", "Sb3": "3 Pt (1 at 2.73 and 2 at 2.76 Å), 2 Mn at 2.76 Å and 4 Ba at 3.58 Å [1 more Ba at 4.17 Å]"}, "lowest_mixture_of_other_formulas": [{"formula": "BaPtSb2", "space_group": "Cmcm", "share_of_atoms": 0.8, "formation_energy_eV_per_atom": -0.946, "structure_is_by_analogy": true}, {"formula": "MnPt", "space_group": "P4/mmm", "share_of_atoms": 0.2, "formation_energy_eV_per_atom": -0.755, "structure_is_from": "the Materials Project"}], "energy_above_that_mixture_meV_per_atom": 45}, "structure": {"cell": {"a": 4.719, "c": 10.907}, "sites": [["Ba", "2g", 0, 0.5, 0.2503], ["Mn", "1a", 0, 0, 0], ["Pt", "1b", 0.5, 0.5, 0], ["Pt", "2g", 0, 0.5, 0.6184], ["Sb", "1c", 0.5, 0.5, 0.5], ["Sb", "1d", 0, 0, 0.5], ["Sb", "2g", 0, 0.5, 0.8683]], "relaxed_in": "r²SCAN+rVV10", "before_relaxation": {"source": "a calculated one from the Alexandria database", "space_group": "P-4m2", "cell": {"a": 4.772, "c": 10.98}, "sites": [["Ba", "2g", 0, 0.5, 0.2483], ["Mn", "1a", 0, 0, 0], ["Pt", "1b", 0.5, 0.5, 0], ["Pt", "2g", 0, 0.5, 0.6201], ["Sb", "1c", 0.5, 0.5, 0.5], ["Sb", "1d", 0, 0, 0.5], ["Sb", "2g", 0, 0.5, 0.871]]}}, "notes_on_the_results": {"notes": ["The formation energy is relative to bcc Ba, antiferromagnetic δ-Mn (lower in r²SCAN+rVV10 than its usual form), fcc Pt and rhombohedral Sb.", "The magnetic order is undecided, since the lowest states are too close to rank with confidence."], "on_the_method": {"known_error": "On compounds with a large volume per atom in our tests, it missed measured formation enthalpies by 0.06 eV per atom and volumes by 1.7% on average. Its competing phases and elements may have used any of our builds. Put on one zero, their energies agreed within 0.13 meV per atom in nine of ten, but about one magnetic run in fifty ended in another state."}}, "run_times": {"relaxation_and_ground_state": ["The learned potential PET-OMat, first guess at the structure, which DFT may not use (10 atoms): 10 s on 4 vCPUs (AMD EPYC).", "Our DFT code, r²SCAN+rVV10 single point, 3 runs (10 atoms, spin-polarised): from 16 s (75 k-points) to 27 s (196 k-points, light settings) on 4 vCPUs (AMD EPYC), summing to 69 s.", "Our DFT code, r²SCAN+rVV10 single point, 13 runs (spin-polarised): from 10 s (10 atoms, 216 k-points, light settings) to 68 s (40 atoms, 64 k-points, light settings) on 16 vCPUs (AMD EPYC), summing to 6.7 min.", "Our DFT code, r²SCAN+rVV10 relaxation (10 atoms, 192 k-points, spin-polarised, 5 steps): 21 s on 16 vCPUs (AMD EPYC).", "Our DFT code, r²SCAN+rVV10 single point (20 atoms, 256 k-points, spin-polarised): 4.5 min on 16 vCPUs (AMD EPYC).", "Our DFT code, r²SCAN+rVV10 single point with band energies (10 atoms, 512 k-points, bands at 93 k-points, spin-polarised): 37 s on 16 vCPUs (AMD EPYC).", "Our DFT code, r²SCAN+rVV10 single point with density of states (10 atoms, 72 k-points, 576-point k-mesh for the density of states, spin-polarised): 21 s on 16 vCPUs (AMD EPYC).", "Our DFT code, r²SCAN+rVV10+SOC single point with density of states (10 atoms, 72 k-points, 576-point k-mesh for the density of states): 50 s on 16 vCPUs (AMD EPYC).", "Together these used 3.6 vCPU-hours."]}}